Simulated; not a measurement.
{"material": "amorphous Si₁₉As₇Se₄₈.₁Te₂₅.₉", "family": "chalcogenide glasses", "design": {"Ge": 0, "As": 7, "Sb": 0, "Si": 19, "Ga": 0, "chalcogens": {"Se": 65, "Te": 35}}, "nominal_atomic_percent": {"Si": 19, "As": 7, "Se": 48.1, "Te": 25.9}, "method": "A learned potential (a NEP fitted to r²SCAN-D3) cooled 16 melts of about 400 atoms from 1400 K at 0.5 K/ps in LAMMPS. The melts were cooled under 0.1 GPa, which was then released. The densities and neighbours are the potential's, at 300 K, over the 16 that stayed amorphous. The mean coordination counts an atom's neighbours, which lie within 1.18 times the sum of the covalent radii. The neighbours are counted in the same way. The rest are means over small cells, which the potential quenched faster. r²SCAN-D3 in the DFT code relaxed the atoms without spin, in a cell whose volume the potential had set, and HSE06 was run on the result. A gap lies between a cell's highest filled and lowest empty levels at Γ. The gap without tail states leaves about four orbitals per hundred atoms out of each band. The formation energy is from the elements' crystals, with no correction. The quench is many orders of magnitude faster than any real melt's, and the glass has no hydrogen or pores, so a deposited film may be denser or lighter. This composition may crystallise or unmix when it is really melted. In tests r²SCAN-D3 lowered the potential's resting cells by 20 to 75 meV/atom, so the potential's structures are approximate.", "check_against_measurements": {"summary": "This method's density was compared with 44 bulk chalcogenide glasses. It was 5% low on average and 12% low at worst, and a change between any two was off by 4.4% (root mean square). Between like glasses of one series it did no better than keeping the volume of an atom constant. The error follows the composition, for a reason that is unchecked. Ge–As–Se glasses with at most 25% Ge and at least 60% Se were 6 to 10% too light and GeS₂ 12%, while selenides with 33 to 40% Ge were within 2%, glasses with Ga within about 3%, and tellurides 0 to 5% too light. The number density is the same quantity over the known mean mass, so it has the same errors. No deposited film was compared, and nor was any gap, formation energy or coordination number.", "properties": {"density": {"bar": "met", "least_change_taken_as_resolved": "13%"}, "number density": {"bar": "met", "least_change_taken_as_resolved": "13%"}}}, "density_g_per_cm3": {"mean": 4.012, "standard_error": 0.009}, "atoms_per_nm3": {"mean": 29.602, "standard_error": 0.062}, "mean_coordination": {"mean": 2.474, "standard_error": 0.003}, "formation_energy_ev_per_atom": {"mean": -0.173, "standard_error": 0.008}, "r2scan_gap_ev": {"mean": 0.856, "standard_error": 0.104}, "r2scan_gap_without_tail_states_ev": {"mean": 1.554, "standard_error": 0.041}, "hse06_gap_ev": {"mean": 1.301, "standard_error": 0.119}, "hse06_gap_without_tail_states_ev": {"mean": 2.04, "standard_error": 0.04}, "each_glass_density_g_per_cm3": [4.003, 4.023, 3.983, 4.007, 4.048, 3.993, 3.926, 3.986, 4.049, 4.032, 4.035, 3.988, 4.063, 4.038, 3.993, 4.022], "neighbours": {"As": {"As": {"number": 0.143, "distance_angstrom": 2.516}, "Si": {"number": 0.018, "distance_angstrom": 2.486}, "Se": {"number": 2.018, "distance_angstrom": 2.44}, "Te": {"number": 0.835, "distance_angstrom": 2.672}}, "Si": {"As": {"number": 0.007, "distance_angstrom": 2.486}, "Si": {"number": 0.007, "distance_angstrom": 2.405}, "Se": {"number": 3.775, "distance_angstrom": 2.293}, "Te": {"number": 0.212, "distance_angstrom": 2.533}}, "Se": {"As": {"number": 0.294, "distance_angstrom": 2.44}, "Si": {"number": 1.491, "distance_angstrom": 2.293}, "Se": {"number": 0.031, "distance_angstrom": 2.394}, "Te": {"number": 0.189, "distance_angstrom": 2.594}}, "Te": {"As": {"number": 0.226, "distance_angstrom": 2.672}, "Si": {"number": 0.156, "distance_angstrom": 2.533}, "Se": {"number": 0.35, "distance_angstrom": 2.594}, "Te": {"number": 1.351, "distance_angstrom": 2.802}}}, "small_cells": {"asked": 6, "relaxed": 6, "with_hse06": 6, "whose_relaxation_ended_early": 0, "with_crystalline_order": 0}, "run_times": ["a learned potential's quench at 0.5 K/ps in LAMMPS, 4 melts to a run, 4 runs (399 to 401 atoms): 5,422 to 7,036 s each on 4 vCPUs (AMD EPYC).", "a learned potential's quench of 6 small cells in LAMMPS (81 atoms): 234 s on 4 vCPUs (AMD EPYC).", "r²SCAN-D3 relaxation, 6 runs (80 to 82 atoms): 230 to 801 s each on 16 vCPUs (AMD EPYC).", "r²SCAN-D3 single point, 6 runs (80 to 82 atoms): 12 to 19 s each on 16 vCPUs (AMD EPYC).", "HSE06 single point, 6 runs (80 to 82 atoms): 39 to 48 s each on 16 vCPUs (AMD EPYC)."]}